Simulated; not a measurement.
{"material": "amorphous SiO₂/largely crystalline HfO₂ with an oxide layer of 50% Lu and 50% Y", "family": "dipole layers between amorphous silica and largely crystalline hafnia", "design": {"dopant": "Lu", "codopant": "Y", "share": 50}, "added_cations_1e14_per_cm2": {"Lu": 3.63, "Y": 3.63}, "method": "Learned potentials made this structure. NEP89 quenched the two films, and PET-MAD relaxed them, and then, with every mass set to 25 u, melted the middle of the stack at 5000 K, held it at 3200 K for 4.5 ps, cooled it to 1400 K in 9 ps and then to 100 K, and relaxed it. r²SCAN in our DFT code at 500 eV (PAW, Γ point, dipole correction) then relaxed it for up to 12 steps, towards 0.12 eV/Å. Atoms tagged 0 stayed where the potentials put them, and those tagged 2 moved as one body. The undoped stacks' and crystalline oxides' values were calculated beforehand in our DFT code, with the same PAW files. A threshold shift is the vacuum step of a blank, which is the same stack with a layer of HfO₂, less this stack's.", "check_against_measurements": {"summary": "This method missed its check against measured shifts twice. At first, against the stack with no layer, only three of La, Al, Y, Mg and Sc had the right sign, where four were asked. The blank was brought in after that, and Ti, Ta, Sr and three lanthanides were tried, the last with Y standing in for them in the melt. Differences between layers were then 0.32 V off (root mean square), where 0.25 was allowed and predicting no change gives 0.44. Against the blank, ten of the 11 shifts were too negative, and two of the three measured as positive weren't reproduced. The most negative shift was about twice the largest reported for it, and for the four new elements with negative measured shifts, differences were no better than predicting none. So the check supports a large change's direction, and not its size. Most measured doses are unknown, and two values are inferred from abstracts. The other elements, and the gap, thickness and energy, are unchecked.", "properties": {"threshold shift": {"bar": "missed, with differences between layers 0.32 V off, where 0.25 was allowed and predicting no change gives 0.44, and two of three measured positive shifts not reproduced", "least_change_taken_as_resolved": "0.75 V"}}}, "limits": "There is no silicon channel, gate metal or fixed charge, and the layer was put at the interface by hand. The potentials have no explicit long-range electrostatics. PET-MAD's energies favour large dipoles more than r²SCAN's do, so it probably exaggerates differences between layers. The slab's free faces can set its gap. The melt's height is fixed by an assumed volume for each oxide, which the added thickness mostly repeats.", "zero_of_the_shifts": "The blank only adds HfO₂ to HfO₂, which should shift nothing, yet its vacuum step lies 0.26 ± 0.05 V from that of the stack with no layer, for an unknown cause. So the zero of these shifts is unsure by about that much, and those from the blank were mostly more negative than the measured ones.", "cells": 128, "threshold_shift_V": {"mean": -0.373, "standard_error": 0.077}, "added_thickness_angstrom": {"mean": 2.51, "standard_error": 0.024}, "slab_gap_r2SCAN_plus_HSE06_opening_eV": {"mean": 4.936, "standard_error": 0.043}, "energy_per_cation_from_crystalline_oxide_eV": {"mean": 0.069, "standard_error": 0.03}, "single_cells_shifts_V": [-0.68, -0.27, -1.06, 0.04, -1.1, 0.15, -0.88, -1.0, -0.74, -0.2, -0.59, 0.53, -2.22, -1.39, 0.63, -0.26, -2.53, -0.23, -0.33, 0.75, -0.22, -0.07, -1.11, -0.93, 0.8, -0.71, -0.82, 0.21, -0.59, 0.51, -0.33, -0.39, -0.18, -1.31, -0.12, 0.73, -0.47, -0.18, 1.08, -1.09, -1.15, 0.2, -0.65, 0.16, -1.65, 0.75, 0.45, -1.18, 1.55, -0.12, -0.53, -1.39, 1.69, -0.34, -0.03, 0.87, -1.49, -0.41, 0.37, -0.58, -0.58, -0.76, 0.36, -1.09, -1.19, 1.46, 0.19, -0.12, -0.91, 0.76, -2.65, 1.14, 1.74, -0.74, 0.39, -0.92, -1.71, -0.88, -2.58, -0.16, -0.55, 1.09, -0.65, -0.39, -1.34, -1.54, -0.71, 0.47, -0.49, -1.32, 0.58, -0.86, -0.68, 0.14, -0.42, -1.3, -0.9, -1.06, 0.78, -1.92, -1.56, -0.33, -0.79, 0.97, 0.84, -0.83, 1.11, 0.57, -0.84, -1.25, -0.67, -0.63, -0.15, -1.48, 0.19, 0.54, -0.7, 0.21, -0.5, -0.05, -0.58, -0.4, 0.25, -0.92, -0.91, -0.16, 0.7, -0.94], "report": "Means over 128 cells, each ± its standard error. Learned potentials melted, quenched and relaxed them, and r²SCAN relaxed their middles further.\nThreshold shift from the blank: −0.37 ± 0.08 V. Single cells scatter by 0.87 V, with quartiles of −0.91, −0.45 and +0.20 V.\nThat is a dipole of −0.14 ± 0.03 D for each added cation, counted positive where the hafnia's side is positive.\nFrom the stack with no layer, the shift would be −0.11 ± 0.08 V. The check against measurements didn't settle which zero is better.\nFormal ionic charges on the same atoms, with no electronic screening, would give −0.39 ± 0.29 V from the blank.\nIn 4 of the cells, HSE06 at fixed atoms moves the shift by +0.01 ± 0.02 V. That isn't included.\nNo measured shift was compared for Lu.\nMeasured with Y alone, in other stacks: −0.14 V for 0.1 nm of its oxide, and −0.22 V for 0.7 nm (Zheng et al., IEEE Transactions on Electron Devices, 2022).\nLu: effective coordination number 5.1, with Lu–O bonds of 2.20 Å. Of its oxygens, 47% also bind Si and 54% Hf. Its depths have a standard deviation of 2.0 Å.\nY: effective coordination number 5.2, with Y–O bonds of 2.26 Å. Of its oxygens, 43% also bind Si and 58% Hf. Its depths have a standard deviation of 2.2 Å.\nAgainst the stack with no layer, Si–O–Si bridges change by −2.9 ± 0.2 a cell, and oxygens on just one Si by +5.9 ± 0.4. Against the blank, whose HfO₂ itself opens about two bridges, they change by −0.9 ± 0.2 and +1.8 ± 0.4.\nThickness added to the stack with no layer: +2.51 ± 0.02 Å. The melt was held 2.63 Å taller, by an assumed 36.2 Å³ for each added cation with its oxygen, so this thickness mostly repeats an input.\nGap of the whole slab: 4.94 ± 0.04 eV, against 5.09 in the blank. It is r²SCAN's mean of 3.93 eV, plus the 1.01 eV that HSE06 adds in 4 of the cells.\nIn r²SCAN the highest filled state lies 93% on O, with 26% in the two unmelted outer layers. In r²SCAN the lowest empty state lies 47% on O, 42% on Hf, with 59% in the two unmelted outer layers. A state's shares are as our DFT code divides it among the atoms, and another division would give other shares.\nEnergy to take in a cation from Lu₂O₃ (space group 206, relaxed in r²SCAN in VASP) and Y₂O₃ (space group 206, relaxed in r²SCAN in VASP): +0.07 ± 0.03 eV. It includes what the fast quench leaves in the glass.\nr²SCAN's root mean square force on the melted atoms was 0.19 eV/Å before it relaxed them. The largest force left in a cell has a median of 0.10 eV/Å, and is at most 0.91.", "run_times": ["melt and quench of 2 cells with the learned potential PET-MAD, 64 runs (164 atoms): 2,047 to 5,212 s each on 4 vCPUs (AMD EPYC, Intel Xeon).", "r²SCAN relaxation in our DFT code, 128 runs (164 atoms): 135 to 1,045 s each on 16 vCPUs (AMD EPYC, Intel Xeon).", "HSE06 single point in our DFT code, 4 runs (164 atoms): 810 to 1,024 s each on 16 vCPUs (Intel Xeon)."]}